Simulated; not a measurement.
{"formula": "CdS", "space_group": "P6_3mc", "property": "relaxed structure and ground state", "method": {"name": "BLYP", "program": "dft", "in_general": "The crystal is relaxed with density functional theory in a plane-wave PAW code, using BLYP, a GGA functional, with spin. DFT starts from a learned potential's guess (PET-MAD or PET-OMat) where that lies near the starting structure, and from the starting structure too where the guess goes far. A few collinear magnetic orders are tried wherever a moment survives, and the relaxation keeps the starting symmetry unless such an order lowers it. All this is at 0 K, for perfectly ordered crystals, without zero-point energy, spin–orbit coupling, a Hubbard U or long-range dispersion forces."}, "structure": {"cell": {"a": 4.272, "c": 6.968}, "sites": [["Cd", "2b", "1/3", "2/3", 0], ["S", "2b", "1/3", "2/3", 0.376]], "relaxed_in": "BLYP", "starting_structure": "a measured one from the Crystallography Open Database", "before_relaxation": {"space_group": "P6_3mc", "cell": {"a": 4.15, "c": 6.737}, "sites": [["Cd", "2b", "1/3", "2/3", 0], ["S", "2b", "1/3", "2/3", 0.375]]}}, "values": {"volume_Å3_per_atom": 27.53, "density_g_per_cm3": 4.36, "formation_energy_eV_per_atom": -0.71, "band_gap_eV": 0.9, "least_direct_gap_eV": 0.9, "magnetic_order": "none"}, "measured": ["Measured at an unlisted temperature: a = 4.150 Å and c = 6.737 Å (Ulrich and Zachariasen, Zeitschrift für Kristallographie, 1925; COD 1011054). Cells that old were often given in kX units, and so may be 0.2% too short. The relaxed volume is 9.6% larger. In the measured cell, the relaxed fractional coordinates put every atom within 0.01 Å of its measured place."], "notes_on_the_results": {"notes": ["Relaxed CdS: space group P6_3mc, 4 atoms in the primitive cell, 27.53 Å³ per atom, 4.36 g/cm³", "Neighbours: Cd has 4 S (3 at 2.61 and 1 at 2.62 Å) [CdS₄ tetrahedron]. S has 4 Cd (3 at 2.61 and 1 at 2.62 Å).", "Formation energy: −0.710 eV per atom, from hcp Cd (space group P6_3/mmc) and orthorhombic S₈ (space group Fddd).", "Magnetism: no moments survive from a start with parallel spins.", "Band gap (BLYP): 0.90 eV, direct, at Γ."]}, "run_times": {"this_calculation": ["BLYP single point, 3 runs (4 atoms): from 3 s (600 k-points) to 6 s (144 k-points, spin-polarised) on 4 vCPUs (Intel Xeon), summing to 12 s.", "BLYP relaxation, 2 runs (4 atoms): 4 s (245 k-points, 2 steps) and 7 s (144 k-points, 5 steps) on 4 vCPUs (Intel Xeon).", "BLYP single point with band energies, 2 runs (4 atoms, 320 k-points): 3 s (bands at 3 k-points) and 6 s (bands at 125 k-points) on 4 vCPUs (Intel Xeon).", "Together these used 2.1 vCPU-minutes."]}}